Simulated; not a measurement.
{"material": "amorphous Hf₅₃La₃₈Zr₉ oxynitride with 36% N", "nominal_atomic_percent": {"Hf": 20.92, "La": 15.0, "N": 21.79, "O": 38.74, "Zr": 3.55}, "how_its_cells_were_made": "The learned potential PET-MAD-S 1.6 cooled 6 melts of about 99 atoms (starting temperature 4400 to 4500 K) at 97 to 99 K/ps, with its pressure corrected to DFT's, to 45% of their starting temperature, and then to 300 K in a few ps. VASP, in r²SCAN+rVV10 without spin, then relaxed each glass's atoms and volume at 0 K. Springs kept the hot anions from pairing. So fast a quench leaves more disorder than a real glass has, and the composition may really crystallise or unmix.", "cell": "Number 5 of 6. One cell's values scatter about the glass's.", "atoms_in_the_cell": {"Hf": 21, "La": 15, "N": 23, "O": 38, "Zr": 4}, "structure": {"method": "A learned potential's quench, last relaxed in r²SCAN+rVV10 by our DFT code.", "cubic_cell_side_angstrom": 11.343, "positions_angstrom": {"Hf": [[0.51, 3.36, 5.43], [8.36, 6.99, 2.34], [1.59, 10.05, 0.06], [3.5, 8.44, 4.91], [10.9, 5.12, 2.94], [2.66, 5.61, 3.25], [3.42, 7.78, 1.02], [11.23, 7.08, 5.57], [7.31, 1.37, 1.73], [8.2, 7.16, 5.4], [2.64, 10.91, 2.91], [2.71, 5.1, 6.85], [6.92, 4.27, 7.67], [5.34, 5.75, 5.05], [0.31, 8.71, 2.73], [11.07, 7.35, 11.2], [3.43, 10.3, 8.29], [1.8, 7.65, 8.76], [8.18, 4.19, 4.53], [6.26, 7.86, 7.84], [9.09, 10.18, 3.95]], "La": [[6.72, 11.08, 9.17], [4.22, 1.21, 0.08], [4.43, 5.1, 9.74], [5.6, 4.68, 1.66], [9.11, 1.37, 6.96], [9.08, 10.39, 0.09], [10.65, 4.94, 8.37], [5.93, 9.65, 1.98], [0.85, 10.67, 5.8], [11.09, 1.55, 2.73], [3.93, 2.19, 7.5], [8.91, 3.59, 11.1], [1.49, 4.1, 0.0], [0.3, 1.07, 9.11], [9.73, 8.88, 8.22]], "N": [[6.57, 11.33, 0.41], [10.31, 6.93, 1.75], [1.38, 8.1, 1.01], [2.72, 9.14, 9.75], [0.95, 6.2, 9.95], [0.68, 5.2, 6.33], [4.3, 4.44, 3.65], [1.89, 9.3, 3.99], [10.14, 3.51, 4.25], [0.9, 10.8, 1.88], [1.65, 1.11, 4.18], [7.58, 8.63, 3.93], [5.49, 7.76, 5.74], [1.43, 3.95, 3.28], [3.57, 9.92, 1.16], [7.5, 2.87, 6.03], [9.4, 6.08, 4.14], [7.23, 5.53, 6.03], [11.04, 9.28, 10.41], [6.49, 6.07, 8.92], [10.46, 8.84, 4.76], [7.17, 0.03, 3.42], [7.43, 8.77, 9.45]], "O": [[8.6, 3.76, 8.63], [11.14, 2.54, 7.1], [4.78, 4.63, 6.68], [2.54, 3.29, 5.85], [7.72, 8.37, 0.96], [3.92, 1.3, 2.46], [9.17, 1.37, 1.11], [7.78, 5.61, 0.9], [7.03, 0.07, 6.29], [3.35, 6.61, 8.12], [2.66, 3.94, 8.54], [2.88, 9.28, 6.63], [10.71, 3.97, 1.29], [2.84, 5.73, 1.26], [3.16, 6.39, 5.23], [6.71, 2.92, 0.57], [2.15, 0.43, 7.68], [6.82, 5.8, 3.47], [7.77, 8.74, 6.75], [4.61, 1.7, 5.25], [0.57, 8.08, 7.25], [7.11, 2.91, 3.29], [4.64, 10.01, 4.2], [5.62, 3.21, 8.8], [9.86, 9.85, 2.24], [11.1, 3.21, 10.0], [5.17, 6.88, 0.13], [8.94, 0.46, 9.37], [1.88, 0.69, 10.75], [3.78, 3.47, 0.05], [9.66, 6.81, 6.85], [3.98, 7.46, 2.93], [5.3, 9.63, 7.81], [9.4, 6.57, 10.09], [0.83, 6.68, 3.7], [10.01, 0.47, 4.72], [10.62, 10.88, 7.49], [4.51, 0.48, 9.14]], "Zr": [[6.51, 1.5, 4.82], [7.39, 7.04, 10.59], [3.19, 2.56, 3.92], [6.35, 9.66, 5.3]]}}, "density": {"method": "The volume that VASP's r²SCAN+rVV10 gave after the learned potential's quench.", "known_error": "It was 4% from the measured density (root mean square) in 45 oxide glasses and dense films.", "g_per_cm3": 8.11}, "thermal_conductivity": {"method": "Calculated by the harmonic theory of Allen and Feldman, in r²SCAN+rVV10 without spin, by our plane-wave PAW DFT code. That relaxed the cell's atoms again at its volume, to 0.003 eV/Å, and found its force constants by perturbation theory, at 500 eV and Γ. They were interpolated to 4×4×4 wavevectors, with the long-ranged forces of the Born charges. A mode's diffusivity sums its couplings to the others by the heat flux, and we gave that sum's delta function a Gaussian's standard deviation of 0.96 meV, which is four spacings of the lower half of the modes. The modes have Bose–Einstein statistics, and the structure is frozen at every temperature. Anharmonicity, the long free paths of sound waves, any electrons' heat and a film's interfaces are left out.", "known_error": "It usually reads low, and it failed its check on films. For about 55 bulk oxide glasses at room temperature, it gave a median 0.8 of the measured value, and 0.65 to 1.1 for eight in ten. About a quarter of those were measured as diffusivities, which we multiplied by our own heat capacities. For 19 oxide and nitride films the median was 0.8 too, but that range was 0.5 to 1.6, and it predicted the changes between one laboratory's films no better than assuming none. In–Zn and In–Ga–Zn oxides read 0.45 to 0.75, and no oxide of Hf or Zr could be checked. Other temperatures are nearly unchecked, and the cold values can be much lower still, as Si₃N₄'s was at 100 K.", "at_300_k_w_per_m_k": 0.77, "along_x_y_and_z_at_300_k_w_per_m_k": [0.809, 0.752, 0.75], "by_temperature_w_per_m_k": {"100 K": 0.411, "150 K": 0.549, "200 K": 0.65, "250 K": 0.721, "300 K": 0.77, "400 K": 0.83, "500 K": 0.863, "600 K": 0.882}}, "dielectric_response": {"method": "Perturbation theory in r²SCAN+rVV10 by our DFT code, on a shifted 2×2×2 mesh, with the ions' part from the harmonic modes at Γ. One soft mode can dominate that part in a cell.", "known_error": "These weren't themselves checked against measurements. In 356 oxide cells both constants were a median 2% above those of a method in VASP, whose static constant erred by about 25% against measured oxides. That one was 1.6 to 1.8 times too high for five of nine films with much La or Zr, and only 0.4 to 0.6 of the four highest measured constants, those of Nb₂O₅, SrTa₂O₆, LaLuO₃ and a bismuth borate.", "electronic_dielectric_constant": 5.54, "static_dielectric_constant": 30.0, "mean_born_charges_e": {"Hf": 4.58, "La": 4.29, "N": -3.34, "O": -2.72, "Zr": 4.97}}, "run_times": ["r²SCAN+rVV10 relaxation, perturbation theory with a field and Allen–Feldman sums in our DFT code (101 atoms): 900 s on 16 vCPUs (AMD EPYC)."]}